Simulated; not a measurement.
{"formula": "Y4NiSb", "space_group": "P2_1/m", "property": "Bader charges", "method": {"name": "r²SCAN, with Bader's analysis of the density", "program": "our DFT code", "known_error": "In our tests on over 100 crystals, our DFT code's and VASP's mean charges of an element differed by 0.01 e in the median, and by about 0.3 e at most, in perchlorates, where our DFT code's match a calculation with all the electrons."}, "notes": ["Sites are numbered by element in the order of the structure's list, and are given only where an element's atoms differ by 0.05 e or more.", "A Bader charge is not an oxidation state: in a salt it's usually smaller, and in an alloy it also counts how the atoms share the space.", "Our own script averages the atoms' charges, and gives any maximum of the density on a bond between two like atoms of a non-metal or metalloid to those atoms.", "Electrons between the atoms, as in an electride, count as an atom's unless the density has a maximum there.", "The values leave out spin–orbit coupling."], "caution": "The crystal's structure or ground state is in some doubt; see the notes after the results.", "values": {"mean_charges_e": {"Y": 1.16, "Ni": -2.59, "Sb": -2.06}, "charges_of_unlike_sites_e": {"Y1": 1.32, "Y2": 1.44, "Y3": 0.95}, "mean_basin_volumes_Å3": {"Y": 21.4, "Ni": 32.8, "Sb": 43.7}}, "structure": {"cell": {"a": 6.121, "b": 6.605, "c": 8.49, "beta": 109.36}, "sites": [["Y", "2e", 0.053, 0.25, 0.4097], ["Y", "2e", 0.1019, 0.25, 0.8806], ["Y", "4f", 0.4895, -0.0009, 0.2945], ["Ni", "2e", 0.7568, 0.25, 0.5688], ["Sb", "2e", 0.7061, 0.25, 0.0463]], "relaxed_in": "r²SCAN", "starting_structure": "a calculated one from the Alexandria database"}, "ground_state": {"method": "r²SCAN", "program": "our DFT code", "energy_above_hull_meV_per_atom": 69, "magnetic_order": "ferromagnetic", "kind_of_order_is_decided_in_this_method": false}, "notes_on_the_results": {"notes": ["The remaining notes are on the crystal's structure and ground state.", "DFT often gives a metal weak moments that the real one lacks, so this one's may not be real."]}, "run_times": {"this_property": ["Our DFT code, r²SCAN single point with Bader charges, 2 runs (12 atoms, 270 k-points, spin-polarised): 94 s to 1.9 min each on 16 vCPUs (AMD EPYC)."]}}